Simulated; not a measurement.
{"formula": "FeIr3", "space_group": "P4/mmm", "property": "Bader charges", "method": {"name": "r²SCAN, with Bader's analysis of the density", "program": "our DFT code", "known_error": "In our tests on over 100 crystals, our DFT code's and VASP's mean charges of an element differed by 0.01 e in the median, and by about 0.3 e at most, in perchlorates, where our DFT code's match a calculation with all the electrons."}, "notes": ["Sites are numbered by element in the order of the structure's list, and are given only where an element's atoms differ by 0.05 e or more.", "A Bader charge is not an oxidation state: in a salt it's usually smaller, and in an alloy it also counts how the atoms share the space.", "Our own script averages the atoms' charges, and gives any maximum of the density on a bond between two like atoms of a non-metal or metalloid to those atoms.", "Electrons between the atoms, as in an electride, count as an atom's unless the density has a maximum there.", "The values leave out spin–orbit coupling.", "The remaining notes are on the crystal's structure and ground state.", "r²SCAN puts the magnetic metals Cr, Fe and Co too low in energy beside many of their compounds, so one that has been made can seem unstable, most of all where that element is among its competing phases.", "r²SCAN can give a metal moments that are too large, or that the real one lacks, and can choose the wrong order."], "caution": "The crystal's structure or ground state is in some doubt; see the notes after the results.", "structure": {"cell": {"a": 2.722, "c": 7.407}, "sites": [["Fe", "1a", 0, 0, 0], ["Ir", "1b", 0, 0, 0.5], ["Ir", "2h", 0.5, 0.5, 0.2412]], "relaxed_in": "r²SCAN", "starting_structure": "a calculated one from the Alexandria database"}, "values": {"mean_charges_e": {"Fe": 0.72, "Ir": -0.24}, "charges_of_unlike_sites_e": {"Ir1": 0.01, "Ir2": -0.37}, "mean_basin_volumes_Å3": {"Fe": 9.5, "Ir": 15.1}}, "ground_state": {"method": "r²SCAN", "program": "our DFT code", "energy_above_hull_meV_per_atom": 51, "magnetic_order": "antiferromagnetic"}, "notes_on_the_results": {"notes": ["The remaining notes are on the crystal's structure and ground state.", "Another structure of this formula, one from the Materials Project in space group I4/mmm, lies 35 meV per atom below the crystal.", "Another structure of this formula, one from the Materials Project in space group Pm-3m, lies 20 meV per atom below the crystal."]}, "run_times": {"this_property": ["Our DFT code, r²SCAN single point with Bader charges (8 atoms, 810 k-points, spin-polarised): 37 s on 4 vCPUs (Intel Xeon)."]}}